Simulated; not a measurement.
{"formula": "K3TaO4", "space_group": "Fmm2", "property": "band gap", "method": {"name": "HSE06, without phonons or spin–orbit coupling, but for the values that name the coupling", "program": "dft"}, "notes": ["The change that spin–orbit coupling makes to the gap is from HSE06 made self-consistent with it.", "Coordinates of k are in the reciprocal axes of the conventional cell."], "caution": "The crystal's structure or ground state is in some doubt; see the notes after the results.", "structure": {"cell": {"a": 8.087, "b": 10.482, "c": 7.043}, "sites": [["K", "4a", 0, 0, 0], ["K", "8b", 0.25, 0.25, 0.1645], ["Ta", "4a", 0, 0, 0.499], ["O", "8c", 0, 0.1547, 0.3662], ["O", "8d", 0.1805, 0, 0.66]], "relaxed_in": "r²SCAN", "starting_structure": "a calculated one, made by putting other elements into a structure from the Materials Project or the Crystallography Open Database and relaxing it with the learned potential PET-OMat"}, "values": {"band_gap_eV": 5.59, "gap_type": "indirect", "valence_top_at": "zone-boundary point k = (1, 0, 0)", "conduction_bottom_at": "Γ", "least_direct_gap_eV": 5.71, "least_direct_gap_at": "Γ", "band_gap_with_spin_orbit_eV": 5.59, "least_direct_gap_with_spin_orbit_eV": 5.71}, "ground_state": {"method": "r²SCAN", "program": "dft", "energy_above_hull_meV_per_atom": 37, "band_gap_eV": 4.66, "band_gap_with_spin_orbit_eV": 4.66, "magnetic_order": "none"}, "notes_on_the_results": {"notes": ["The remaining notes are on the crystal's structure and ground state.", "The crystal's relaxation moved far from the starting structure.", "The crystal lies 37 meV per atom above another structure of this formula, one built by analogy with a form of K₃BiO₄, in space group P-1."], "on_the_method": {"known_error": "In our tests on 35 oxides of early transition metals to which it gave over 4 eV, HSE06's gap was always wider than the measured one, mostly an edge of absorption, by 1.0 eV on average."}}, "run_times": {"this_property": ["HSE06 single point with band energies, 2 runs (8 atoms): 7 s (3×3×3 k-mesh, bands at 1 k-point) and 32 s (45 k-points, bands at 4 k-points) on 16 vCPUs (Intel Xeon).", "HSE06+SOC single point with band energies (8 atoms, 3×3×3 k-mesh, bands at 1 k-point): 26 s on 16 vCPUs (AMD EPYC).", "Together these used 17 vCPU-minutes."]}}